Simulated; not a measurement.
{"title": "Later ligand exchange, on β-Si₃N₄(0001) with 6.0 NH₂ and 6.0 NH per nm²: first SiH₂(NHtBu)₂ binds at N–H and loses NHtBu as tBuNH₂; and in this step the grafted group loses NHtBu as tBuNH₂ to another N–H", "sort": "later ligand exchange", "process": "Steps of this sort occur in a precursor's half-cycle of atomic layer deposition. These molecules and this surface are one of many combinations that were calculated for comparison, and need not be a working process.", "equation": "N–H* + N–SiH₂(NHtBu)* → (N)₂SiH₂* + tBuNH₂", "notation": "A star marks what is bound to the surface. The atoms before a grafted atom count the surface's hydrogens that its ligands have taken, and it may be bonded to more. NHtBu is tert-butylamido.", "surface": "β-Si₃N₄(0001) with 6.0 NH₂ and 6.0 NH per nm², carrying the product of N–H* + SiH₂(NHtBu)₂ → N–SiH₂(NHtBu)* + tBuNH₂. Its Si atom is bonded to one NH of the face's own", "molecules": ["SiH₂(NHtBu)₂, bis(tert-butylamino)silane (BTBAS)", "tBuNH₂, tert-butylamine"], "series": [{"series": "on several surfaces: first SiH₂(NHtBu)₂ binds at X–H and loses NHtBu as tBuNH₂; and in this step the grafted group loses NHtBu as tBuNH₂ to another X–H", "what_changes": "the surface", "here": "β-Si₃N₄(0001) with 6.0 NH₂ and 6.0 NH per nm²"}, {"series": "on β-Si₃N₄(0001) with 6.0 NH₂ and 6.0 NH per nm²: first SiH₂L₂ binds at N–H and loses L as HL; and in this step the grafted group loses L as HL to another N–H", "what_changes": "the ligand L", "here": "NHtBu"}, {"series": "on β-Si₃N₄(0001) with 6.0 NH₂ and 6.0 NH per nm²: SiH₂(NHtBu)₂ loses one NHtBu after another, the first as it arrives from the gas", "what_changes": "the number of ligands already lost", "here": 1}], "method": {"slab": "The slab was cut from the bulk crystal, with five atomic planes. Its lowest layers are held at the bulk's places, and their cut bonds are capped with H. Its top was annealed with the learned potential PET-MAD-S 1.6, and r²SCAN+rVV10 then chose among several forms. The cell has r²SCAN+rVV10's own lattice constants. The crystal's own narrow channels run straight through the slab, to its held back. For this record DFT relaxed all but the 60 held atoms of the slab's 176 (Si₄₆C₄H₅₆N₇₀), in a periodic cell of 13.16 by 13.16 Å at 120° (1.50 nm²) that is 27.5 Å high.", "dft": "Plane-wave PAW DFT in our DFT code, with a cutoff of 510 eV (around which the plane waves fade out), the Γ point alone, Gaussian smearing of 0.01 eV and a dipole correction. Each gas is one molecule in a box, at the same cutoff. Structures were converged on r²SCAN+rVV10's own forces, to 0.03 eV/Å unless a doubt says otherwise, by our optimiser, in which a learned potential only chooses the next point. Each energy is then a single point with a search for lower electronic states, magnetic ones included. The values in HSE06-D3(BJ), rev-vdW-DF2, RPBE and ωB97M-V are such single points on r²SCAN+rVV10's structures, and not those methods' own minima or saddles. RPBE has no dispersion term, so can put a state that dispersion binds, as it does a large adsorbed molecule, far too high.", "search": "Paths were searched with the potential PET-MAD (PET-MAD-S 1.6, learned from r²SCAN without spin), with D3(BJ) added. From 7 choices of reacting atoms it relaxed 216 poses with the bonds half made, tried to climb from 32 of them to saddles, and drove the bonds from 20 other starts, and found 34 paths, repeats included. The choices were of these sorts: at an NH bonded to two Si, with that group's own hydrogen; at an NH₂ bonded to one Si, with that group's own hydrogen; at an NH bonded to two Si, whose proton is passed on by an NH₂ bonded to one Si; at an NH₂ bonded to one Si, whose proton is passed on by an NH bonded to two Si. A second learned potential made 178 further searches for saddles. 4 of the lowest paths were then tried in DFT. The record gives one that runs downhill from the gas if there is one, and otherwise the lowest, preferring those without side reactions. Each saddle has a negative curvature in DFT, and was followed down on both sides. A lower path, or another reaction altogether, may exist.", "clusters": "A value “on a cluster” is the slab's in ωB97M-V, plus the named method's less ωB97M-V's on C4H25N5Si4, which is cut from each structure around the reacting atoms, with H on its 9 cut bonds. A gas is its own cluster. Those runs are our DFT code's, all-electron and scalar-relativistic, with the functionals in x2c-TZVPPall with added diffuse functions, and with no counterpoise correction. CCSD(T) is on restricted Hartree–Fock orbitals, with a frozen core and frozen natural orbitals, in x2c-TZVPPall, and MP2 adds the step to x2c-QZVPPall with diffuse functions, without extrapolating. Whatever the cluster leaves out, such as most of a molecule's binding by dispersion, stays the hybrid's. As a test of the cut, the change from r²SCAN+rVV10 to ωB97M-V in the barrier differs by 0.05 eV between cluster and slab, or 2% of that value.", "zero_point_terms": "They are harmonic, from the vibrations of 16 atoms at and around the reacting bonds, with all the others held. Each is for r²SCAN+rVV10's own states, and needn't suit a method whose value is between others. None is given for a value whose free molecule isn't wholly among those atoms.", "warnings": "The optimiser's points go through the program's interface for dynamics, which can warn of a trajectory's energy whenever the search jumps to an unrelated structure. A real change of electronic state at a given structure shows against its single point, and is then listed as a doubt."}, "known_errors": ["This sort of step missed our check against measurements. Against 4 measured apparent activation energies, of silanes with silica's OH and of water with Al–CH₃, with zero-point terms added, r²SCAN+rVV10 was off by 0.27 eV on average (31% of their mean size), and too low in 2. On the same structures the error was 0.26 eV (30%) in HSE06-D3(BJ), 0.28 eV (33%) in rev-vdW-DF2, 0.48 eV (56%) in RPBE. Of 5 differences over 0.3 eV between those cases, r²SCAN+rVV10 had the right sign in 3, and was off by 0.45 eV (55%) on average. One reference was measured in supercritical CO₂, and one is our slope through two measured rates. No barrier of a metal precursor, or on a nitride, was checked. As a rough test of energies, one molecule's ligand exchanges in r²SCAN+rVV10 released this share of a whole cycle's measured heat, which includes the film's condensation: 72% for Al₂O₃.", "In 97 random steps of this kind, searched with one potential, a second search with twice the tries found a path more than 0.1 eV lower, or one with no barrier, in 16, where barriers averaged 0.9 eV. Three slower ones hadn't ended, and neither search can find a mechanism that wasn't among its routes.", "On our structures, mostly of non-metals, VASP's single points repeated 133 of r²SCAN+rVV10's barriers to 0.008 eV on average (1% of their mean size), and 159 reaction energies to 0.012 eV (1%). A finer k-mesh moved such values by under 0.01 eV on average (under 1%), and by 0.17 eV at most.", "Energies are electronic ones, extrapolated to no smearing, with no zero-point, thermal or entropy terms and no spin–orbit coupling. They hold for this slab and coverage, and the slab's size wasn't varied for this case."], "reacting_bonds": {"site_and_mechanism": "at an NH bonded to two Si, whose proton is passed on by an NH₂ bonded to one Si", "bonds_to_form": ["H158–N166", "Si159–N101", "H125–N152"], "bonds_to_break": ["N152–H158", "N101–H125"], "bonds_free_to_break_or_stay": ["Si159–N166"]}, "outcome": "Three saddles were found on the path.", "values": [{"quantity": "barrier", "definition": "The energy of saddle 3 less that of the surface before the step. It's the path's largest rise from a minimum to a later saddle. The path itself starts 0.05 eV above the latter, and no barrier between those two was calculated.", "eV": {"r²SCAN+rVV10": 2.05, "CCSD(T) on a cluster": 2.1, "HSE06-D3(BJ)": 1.97, "rev-vdW-DF2": 1.99, "RPBE": 2.36, "ωB97M-V": 2.08}, "agreement": "The slab's 4 methods with dispersion span 0.11 eV, or 5% of r²SCAN+rVV10's value.", "zero_point_term_to_add_eV": {"r²SCAN+rVV10": 0.02}}, {"quantity": "reverse barrier", "definition": "The energy of saddle 3 less that of the path's end. It's the largest such rise on the way back from the path's end.", "eV": {"r²SCAN+rVV10": 1.7, "CCSD(T) on a cluster": 1.81, "HSE06-D3(BJ)": 1.68, "rev-vdW-DF2": 1.63, "RPBE": 1.97, "ωB97M-V": 1.78}, "agreement": "The slab's 4 methods with dispersion span 0.15 eV, or 9% of r²SCAN+rVV10's value.", "zero_point_term_to_add_eV": {"r²SCAN+rVV10": -0.01}}, {"quantity": "reaction energy", "definition": "The energy of the products apart less that of the surface before the step. It's negative where the step releases energy. The surface after was relaxed from this path's end, and may not be in its lowest form.", "eV": {"r²SCAN+rVV10": 0.66, "CCSD(T) on a cluster": 0.61, "HSE06-D3(BJ)": 0.61, "rev-vdW-DF2": 0.62, "RPBE": 0.23, "ωB97M-V": 0.61}, "agreement": "The slab's 4 methods with dispersion agree on the sign, and span 0.05 eV, or 8% of r²SCAN+rVV10's value. RPBE, without dispersion, has the same sign as r²SCAN+rVV10."}, {"quantity": "reaction energy before anything leaves", "definition": "The energy of the path's end less that of the surface before the step.", "eV": {"r²SCAN+rVV10": 0.35, "CCSD(T) on a cluster": 0.3, "HSE06-D3(BJ)": 0.28, "rev-vdW-DF2": 0.36, "RPBE": 0.39, "ωB97M-V": 0.3}, "agreement": "The slab's 4 methods with dispersion agree on the sign, and span 0.08 eV, or 23% of r²SCAN+rVV10's value. RPBE, without dispersion, has the same sign as r²SCAN+rVV10.", "zero_point_term_to_add_eV": {"r²SCAN+rVV10": 0.03}}, {"quantity": "desorption energy of what leaves", "definition": "The energy of the products apart less that of the path's end. It includes the surface's relaxation afterwards, and no barrier to it was searched for.", "eV": {"r²SCAN+rVV10": 0.3, "CCSD(T) on a cluster": 0.31, "HSE06-D3(BJ)": 0.32, "rev-vdW-DF2": 0.26, "RPBE": -0.16, "ωB97M-V": 0.32}, "agreement": "The slab's 4 methods with dispersion agree on the sign, and span 0.06 eV, or 20% of r²SCAN+rVV10's value. RPBE, without dispersion, has the opposite sign to r²SCAN+rVV10."}], "notes": ["Where two minima follow each other on the path, the saddle between them wasn't located. They can differ in conformation or in bonding.", "A separate search over sites and conformers found no product of this equation alone that lies more than 0.05 eV below this path's.", "No rate is given, since the barrier or the vibrations that were calculated don't support one."], "states": {"about": "All of these are r²SCAN+rVV10's, unless a key names another method. An atom's number is its place in the cell, and a bonded neighbour is any atom within about 1.3 times the sum of the covalent radii, which at a saddle can be a mere contact. Energies count from the surface before the step, with any arriving gas far away. An imaginary wavenumber is from DFT's curvature along a direction that the optimiser's model gave, so its size is a lower limit. Stiff vibrations are the harmonic ones above 1300 cm⁻¹, of the atoms around the reacting bonds alone. A slab's gap and edges are those of the whole thin slab at its k-points, surface states and underside included, so they aren't the material's own. Where a molecule has no bound empty level, its LUMO is a state of its box. The dipole is the whole cell's, and is positive where its positive end is on top.", "in_order": [{"state": "the surface before the step", "is": "a minimum", "energy_eV": 0.0, "lengths_Å": {"H158–N166": 5.44, "Si159–N101": 3.86, "H125–N152": 2.68, "N152–H158": 1.01, "N101–H125": 1.02, "Si159–N166": 1.73}, "bonded_neighbours_Å": {"N101": "H125 1.02, Si65 1.71, Si89 1.71", "H125": "N101 1.02", "N152": "H158 1.01, H155 1.01, Si93 1.73", "H158": "N152 1.01", "Si159": "H160 1.49, H161 1.49, N134 1.70, N166 1.73", "N166": "H176 1.01, C163 1.48, Si159 1.73"}, "bader_charges_e": {"N101": -2.01, "H125": 0.39, "N152": -1.56, "H158": 0.4, "Si159": 3.03, "N166": -1.52}, "gap_eV": {"r²SCAN+rVV10": 3.76, "HSE06-D3(BJ)": 4.21}, "band_edges_from_the_vacuum_eV": {"r²SCAN+rVV10": {"highest_filled": -4.31, "lowest_empty": -0.55}, "HSE06-D3(BJ)": {"highest_filled": -4.9, "lowest_empty": -0.7}}, "dipole_e_Å": 0.71}, {"state": "the path's start", "is": "a minimum", "energy_eV": 0.05, "lengths_Å": {"H158–N166": 2.77, "Si159–N101": 3.92, "H125–N152": 2.65, "N152–H158": 1.01, "N101–H125": 1.02, "Si159–N166": 1.72}}, {"state": "saddle 1", "is": "a saddle", "energy_eV": 1.67, "lengths_Å": {"H158–N166": 1.03, "Si159–N101": 3.71, "H125–N152": 1.31, "N152–H158": 2.07, "N101–H125": 1.27, "Si159–N166": 1.84}, "angles_deg": {"N152–H158–N166": 155, "Si159–N166–H158": 113, "H125–N101–Si159": 80, "N166–Si159–N101": 56, "H158–N152–H125": 58, "N101–H125–N152": 165}, "imaginary_wavenumber_per_cm": 1095, "bonded_neighbours_Å": {"N101": "H125 1.27, Si89 1.67, Si65 1.68", "H125": "N101 1.27, N152 1.31", "N152": "H155 1.01, H125 1.31, Si93 1.71", "H158": "N166 1.03", "Si159": "H161 1.48, H160 1.48, N134 1.67, N166 1.84", "N166": "H158 1.03, H176 1.10, C163 1.52, Si159 1.84"}, "bader_charges_e": {"N101": -2.22, "H125": 0.5, "N152": -1.74, "H158": 0.46, "Si159": 3.01, "N166": -1.44}, "gap_eV": {"r²SCAN+rVV10": 3.38, "HSE06-D3(BJ)": 3.82}, "dipole_e_Å": 1.12}, {"state": "intermediate 1", "is": "a minimum", "energy_eV": 1.44, "lengths_Å": {"H158–N166": 1.03, "Si159–N101": 3.77, "H125–N152": 1.04, "N152–H158": 2.44, "N101–H125": 1.79, "Si159–N166": 1.83}}, {"state": "intermediate 2", "is": "a minimum", "energy_eV": 1.47, "lengths_Å": {"H158–N166": 1.03, "Si159–N101": 2.74, "H125–N152": 1.04, "N152–H158": 2.05, "N101–H125": 1.81, "Si159–N166": 1.85}}, {"state": "saddle 2", "is": "a saddle", "energy_eV": 1.57, "lengths_Å": {"H158–N166": 1.04, "Si159–N101": 2.29, "H125–N152": 1.01, "N152–H158": 1.95, "N101–H125": 2.21, "Si159–N166": 1.87}, "angles_deg": {"N152–H158–N166": 148, "Si159–N166–H158": 105, "H125–N101–Si159": 63, "N166–Si159–N101": 83, "H158–N152–H125": 65, "N101–H125–N152": 133}, "imaginary_wavenumber_per_cm": 185, "bonded_neighbours_Å": {"N101": "Si89 1.70, Si65 1.72, Si159 2.29", "H125": "N152 1.01", "N152": "H125 1.01, H155 1.01, Si93 1.74", "H158": "N166 1.04", "Si159": "H160 1.48, H161 1.53, N134 1.70, N166 1.87, N101 2.29", "N166": "H158 1.04, H176 1.08, C163 1.50, Si159 1.87"}, "bader_charges_e": {"N101": -2.29, "H125": 0.39, "N152": -1.55, "H158": 0.45, "Si159": 3.0, "N166": -1.41}, "gap_eV": {"r²SCAN+rVV10": 3.48, "HSE06-D3(BJ)": 3.96}, "dipole_e_Å": 0.92}, {"state": "intermediate 3", "is": "a minimum", "energy_eV": 1.45, "lengths_Å": {"H158–N166": 1.05, "Si159–N101": 2.04, "H125–N152": 1.02, "N152–H158": 1.75, "N101–H125": 3.38, "Si159–N166": 1.87}}, {"state": "saddle 3", "is": "a saddle", "energy_eV": 2.05, "lengths_Å": {"H158–N166": 1.03, "Si159–N101": 1.83, "H125–N152": 1.01, "N152–H158": 1.83, "N101–H125": 2.82, "Si159–N166": 2.54}, "angles_deg": {"N152–H158–N166": 150, "Si159–N166–H158": 91, "H125–N101–Si159": 56, "N166–Si159–N101": 83, "H158–N152–H125": 90, "N101–H125–N152": 99}, "imaginary_wavenumber_per_cm": 164, "bonded_neighbours_Å": {"N101": "Si89 1.75, Si65 1.78, Si159 1.83", "H125": "N152 1.01", "N152": "H155 1.01, H125 1.01, Si93 1.74", "H158": "N166 1.03", "Si159": "H160 1.50, H161 1.50, N134 1.73, N101 1.83", "N166": "H176 1.01, H158 1.03, C163 1.47"}, "bader_charges_e": {"N101": -2.36, "H125": 0.38, "N152": -1.53, "H158": 0.44, "Si159": 2.97, "N166": -1.15}, "gap_eV": {"r²SCAN+rVV10": 3.68, "HSE06-D3(BJ)": 4.16}, "dipole_e_Å": 0.68}, {"state": "intermediate 4", "is": "a minimum", "energy_eV": 0.36, "lengths_Å": {"H158–N166": 1.02, "Si159–N101": 1.76, "H125–N152": 1.01, "N152–H158": 3.11, "N101–H125": 3.84, "Si159–N166": 4.55}}, {"state": "the path's end", "is": "a minimum", "energy_eV": 0.35, "lengths_Å": {"H158–N166": 1.02, "Si159–N101": 1.76, "H125–N152": 1.01, "N152–H158": 3.82, "N101–H125": 3.85, "Si159–N166": 4.75}, "bonded_neighbours_Å": {"N101": "Si65 1.73, Si89 1.74, Si159 1.76", "H125": "N152 1.01", "N152": "H125 1.01, H155 1.01, Si93 1.73", "H158": "N166 1.02", "Si159": "H160 1.48, H161 1.49, N134 1.74, N101 1.76", "N166": "H176 1.02, H158 1.02, C163 1.47"}, "bader_charges_e": {"N101": -2.41, "H125": 0.37, "N152": -1.55, "H158": 0.35, "Si159": 3.01, "N166": -1.05}, "gap_eV": {"r²SCAN+rVV10": 3.78, "HSE06-D3(BJ)": 4.26}, "dipole_e_Å": 0.61}, {"state": "the surface after the step", "is": "a minimum", "lengths_Å": {"Si159–N101": 1.76, "H125–N152": 1.01, "N101–H125": 3.85}, "stiff_vibrations_per_cm": [1558, 2171, 2264, 3524, 3531, 3621], "bonded_neighbours_Å": {"N101": "Si65 1.73, Si89 1.74, Si159 1.76", "H125": "N152 1.01", "N152": "H125 1.01, H155 1.01, Si93 1.73", "Si159": "H160 1.47, H161 1.49, N134 1.74, N101 1.76"}, "bader_charges_e": {"N101": -2.41, "H125": 0.37, "N152": -1.55, "Si159": 3.01}, "gap_eV": {"r²SCAN+rVV10": 3.92, "HSE06-D3(BJ)": 4.41}, "band_edges_from_the_vacuum_eV": {"r²SCAN+rVV10": {"highest_filled": -4.5, "lowest_empty": -0.58}, "HSE06-D3(BJ)": {"highest_filled": -5.08, "lowest_empty": -0.68}}, "dipole_e_Å": 0.55}, {"state": "the leaving gas", "is": "a molecule of C₄H₁₁N", "lengths_Å": {"H158–N166": 1.02}, "stiff_vibrations_per_cm": [1644, 3458, 3539], "bonded_neighbours_Å": {"H158": "N166 1.02", "N166": "H176 1.02, H158 1.02, C163 1.47"}, "bader_charges_e": {"H158": 0.33, "N166": -1.03}, "homo_lumo_gap_eV": {"r²SCAN+rVV10": 5.48, "HSE06-D3(BJ)": 5.94}}]}, "structures": {"about": "Positions in Å of the reacting groups and the atoms that hold them, with the vacuum along +z. The slab is periodic in its plane, so two bonded atoms may be printed a cell apart. The minima and saddles are r²SCAN+rVV10's.", "the path's start": "Si65 5.08 9.18 11.56; Si89 3.89 11.62 13.03; Si93 7.72 8.96 13.02; N101 4.57 10.06 12.93; H125 4.25 9.43 13.67; N134 2.00 8.94 14.44; N152 6.73 8.86 14.43; H155 7.19 8.53 15.26; H158 6.04 9.56 14.64; Si159 2.26 9.47 16.05; H160 1.93 8.34 16.97; H161 1.30 10.57 16.34; C162 3.69 10.48 18.78; C163 4.56 9.90 17.66; C164 4.92 8.45 18.00; C165 5.85 10.72 17.56; N166 3.89 9.94 16.35; H167 4.20 10.47 19.74; H168 3.42 11.52 18.54; H169 2.76 9.91 18.88; H170 5.55 8.03 17.21; H171 5.45 8.38 18.95; H172 4.02 7.83 18.07; H173 6.39 10.70 18.50; H174 5.62 11.76 17.31; H175 6.50 10.33 16.77; H176 4.18 10.76 15.81", "saddle 1": "Si65 5.07 9.20 11.58; Si89 3.95 11.56 12.99; Si93 7.67 8.98 13.06; N101 4.64 10.04 12.97; H125 5.49 9.56 13.79; N134 1.97 8.95 14.46; N152 6.57 9.08 14.36; H155 6.59 8.28 14.99; H158 4.85 9.50 15.44; Si159 2.47 9.55 15.94; H160 2.33 8.53 17.00; H161 1.78 10.79 16.35; C162 4.00 10.99 18.33; C163 4.92 10.24 17.38; C164 5.25 8.85 17.92; C165 6.20 11.03 17.14; N166 4.23 10.08 16.03; H167 4.53 11.18 19.26; H168 3.70 11.95 17.90; H169 3.10 10.42 18.57; H170 5.93 8.33 17.24; H171 5.76 8.95 18.88; H172 4.36 8.25 18.06; H173 6.78 11.06 18.07; H174 5.98 12.05 16.84; H175 6.80 10.56 16.35; H176 4.30 11.04 15.50", "saddle 2": "Si65 5.03 9.20 11.66; Si89 3.91 11.56 13.00; Si93 7.79 8.97 13.01; N101 4.46 9.96 13.10; H125 5.94 8.81 14.28; N134 2.08 9.08 14.43; N152 6.91 8.98 14.51; H155 7.21 8.21 15.10; H158 5.62 9.96 15.60; Si159 3.69 8.80 14.91; H160 4.58 7.76 14.36; H161 3.32 7.99 16.15; C162 3.09 10.46 17.76; C163 4.55 10.26 17.36; C164 5.17 9.04 18.04; C165 5.36 11.51 17.70; N166 4.63 10.10 15.86; H167 3.03 10.65 18.83; H168 2.67 11.31 17.23; H169 2.50 9.57 17.52; H170 6.21 8.93 17.73; H171 5.15 9.18 19.12; H172 4.62 8.14 17.78; H173 5.37 11.66 18.79; H174 4.94 12.40 17.23; H175 6.40 11.41 17.37; H176 4.43 11.06 15.41", "saddle 3": "Si65 5.05 9.21 11.67; Si89 3.89 11.65 13.01; Si93 7.80 8.92 13.02; N101 4.52 10.03 13.15; H125 6.19 8.32 14.64; N134 2.25 9.09 14.36; N152 7.05 8.85 14.59; H155 7.71 8.36 15.19; H158 6.29 10.19 15.57; Si159 3.96 9.08 14.61; H160 4.62 7.78 14.25; H161 3.91 8.82 16.08; C162 4.04 11.38 17.74; C163 5.44 10.94 17.32; C164 5.81 9.64 18.04; C165 6.45 12.02 17.69; N166 5.45 10.70 15.87; H167 3.97 11.48 18.83; H168 3.79 12.36 17.31; H169 3.29 10.65 17.41; H170 6.81 9.31 17.73; H171 5.82 9.78 19.12; H172 5.11 8.84 17.79; H173 6.45 12.22 18.77; H174 6.22 12.96 17.17; H175 7.46 11.72 17.40; H176 5.43 11.57 15.36", "the path's end": "Si65 5.06 9.18 11.60; Si89 3.90 11.62 13.01; Si93 7.75 8.98 13.03; N101 4.51 9.99 13.03; H125 7.30 8.58 15.28; N134 2.21 9.02 14.37; N152 6.84 9.01 14.49; H155 6.43 9.90 14.78; H158 6.90 12.48 16.10; Si159 3.95 9.09 14.44; H160 4.42 7.70 14.56; H161 4.37 9.85 15.65; C162 6.15 11.84 19.26; C163 7.09 11.93 18.07; C164 7.63 10.54 17.72; C165 8.26 12.86 18.40; N166 6.31 12.39 16.91; H167 6.66 11.46 20.14; H168 5.74 12.83 19.50; H169 5.31 11.18 19.03; H170 8.28 10.58 16.84; H171 8.21 10.13 18.55; H172 6.80 9.86 17.50; H173 8.82 12.52 19.27; H174 7.90 13.87 18.60; H175 8.96 12.91 17.56; H176 5.93 13.31 17.10"}, "run_times": ["search for the lowest product with the learned potential PET-MAD and D3(BJ), 2 runs (176 to 192 atoms): 540 to 1,278 s each on 16 vCPUs (AMD EPYC, Intel Xeon).", "first guesses at the step's saddles with the learned potential PET-MAD and D3(BJ), 2 runs (176 to 192 atoms): 694 to 836 s each on 16 vCPUs (AMD EPYC).", "relaxations with a learned potential, and not DFT, 2 runs (160 to 176 atoms): 23 to 66 s each on one shared H100.", "checks of the proposed structures with the learned potential PET-MAD and D3(BJ), 3 runs (176 to 192 atoms): 89 to 267 s each on 8 vCPUs (AMD EPYC).", "r²SCAN+rVV10 relaxation in our DFT code, with the learned potential PET-MAD choosing the steps, 9 runs (159 to 176 atoms): 34 to 62 s each on 16 vCPUs (AMD EPYC).", "r²SCAN+rVV10 single point in our DFT code, with a search for lower electronic states, 18 runs (159 to 176 atoms): 48 to 97 s each on 16 vCPUs (AMD EPYC).", "r²SCAN+rVV10 relaxation of a molecule in our DFT code, with the learned potential PET-MAD choosing the steps (33 atoms): 34 s on 16 vCPUs (AMD EPYC).", "r²SCAN+rVV10 single point of a molecule in our DFT code, with a search for lower electronic states (33 atoms): 30 s on 16 vCPUs (AMD EPYC).", "search for the step's paths with the learned potential PET-MAD and D3(BJ) (176 atoms): 10,631 s on 16 vCPUs (AMD EPYC).", "searches for saddles and their ends with a learned potential, and not DFT, 3 runs (176 atoms): 39 to 342 s each on one shared H100.", "turning groups about their bonds, with no energies: 4 s on 4 vCPUs (AMD EPYC).", "r²SCAN+rVV10 search for saddles and their ends in our DFT code, with the learned potential PET-MAD choosing the steps, 2 runs (176 atoms): 1,121 to 1,697 s each on 16 vCPUs (AMD EPYC).", "r²SCAN+rVV10 relaxation of a molecule in our DFT code, with the learned potential PET-MAD choosing the steps, 2 runs (16 atoms): 27 to 29 s each on 8 vCPUs (Intel Xeon).", "r²SCAN+rVV10 single point of a molecule in our DFT code, with a search for lower electronic states, 2 runs (16 atoms): 34 to 36 s each on 8 vCPUs (Intel Xeon).", "rev-vdW-DF2 single point of a molecule in our DFT code, with a search for lower electronic states (16 atoms): 24 s on 8 vCPUs (Intel Xeon).", "RPBE single point of a molecule in our DFT code, with a search for lower electronic states (16 atoms): 18 s on 8 vCPUs (AMD EPYC).", "HSE06-D3(BJ) single point of a molecule in our DFT code, with a search for lower electronic states (16 atoms): 33 s on 8 vCPUs (AMD EPYC).", "ωB97M-V single point of a molecule in our DFT code, with a search for lower electronic states (16 atoms): 71 s on 8 vCPUs (AMD EPYC).", "rev-vdW-DF2 single point in our DFT code, with a search for lower electronic states (176 atoms): 65 s on 16 vCPUs (AMD EPYC).", "RPBE single point in our DFT code, with a search for lower electronic states (176 atoms): 34 s on 16 vCPUs (AMD EPYC).", "HSE06-D3(BJ) single point in our DFT code, with a search for lower electronic states (176 atoms): 14 s on one H200.", "ωB97M-V single point in our DFT code, with a search for lower electronic states (176 atoms): 25 s on one H200.", "rev-vdW-DF2 single points on 5 structures in our DFT code, with a search for lower electronic states (176 atoms): 261 s on 16 vCPUs (AMD EPYC).", "RPBE single points on 5 structures in our DFT code, with a search for lower electronic states (176 atoms): 158 s on 16 vCPUs (AMD EPYC).", "HSE06-D3(BJ) single points on 5 structures in our DFT code, with a search for lower electronic states (176 atoms): 77 s on one H200.", "ωB97M-V single points on 5 structures in our DFT code, with a search for lower electronic states (176 atoms): 127 s on one H200.", "r²SCAN+rVV10 force constants by finite differences in our DFT code, 6 runs (160 to 176 atoms): 578 to 930 s each on 16 vCPUs (AMD EPYC).", "r²SCAN+rVV10 force constants by finite differences in our DFT code (16 atoms): 105 s on 8 vCPUs (AMD EPYC).", "single points of a molecule or a capped cluster in HSE06-D3(BJ), ωB97M-V, r²SCAN+rVV10, in a triple-zeta basis, in our DFT code, 7 runs (16 to 38 atoms): 11 to 77 s each on 8 vCPUs (AMD EPYC).", "CCSD(T) of a molecule or a capped cluster in a triple-zeta basis, with MP2 in a quadruple-zeta one, in our DFT code, 5 runs (38 atoms): 392 to 556 s each on 32 vCPUs (AMD EPYC).", "CCSD(T) of a molecule or a capped cluster in a triple-zeta basis, with MP2 in a quadruple-zeta one, in our DFT code (22 atoms): 142 s on 16 vCPUs (AMD EPYC).", "CCSD(T) of a molecule or a capped cluster in a triple-zeta basis, with MP2 in a quadruple-zeta one, in our DFT code (16 atoms): 46 s on 8 vCPUs (AMD EPYC)."]}